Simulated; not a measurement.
{"material": "amorphous Si₈₄B₁₆ oxynitride with 52% N", "nominal_atomic_percent": {"B": 6.34, "N": 31.4, "O": 28.98, "Si": 33.28}, "how_its_cells_were_made": "The learned potential PET-MAD-S 1.6 cooled 6 melts of about 97 atoms (starting temperature 3900 to 4400 K) at 110 to 120 K/ps, with its pressure corrected to DFT's, to 45% of their starting temperature, and then to 300 K in a few ps. VASP, in r²SCAN+rVV10 without spin, then relaxed each glass's atoms and volume at 0 K. Springs kept the hot anions from pairing. So fast a quench leaves more disorder than a real glass has, and the composition may really crystallise or unmix.", "caution": "Some of these results are doubtful; see the notes after them.", "cell": "Number 1 of 6. One cell's values scatter about the glass's.", "atoms_in_the_cell": {"B": 6, "N": 32, "O": 29, "Si": 34}, "structure": {"method": "A learned potential's quench, last relaxed in r²SCAN+rVV10 by our DFT code.", "cubic_cell_side_angstrom": 10.843, "positions_angstrom": {"B": [[3.32, 3.61, 9.86], [1.48, 8.27, 2.35], [2.55, 3.01, 5.67], [5.95, 8.2, 10.41], [4.14, 9.99, 0.52], [2.34, 5.01, 4.28]], "N": [[5.5, 3.33, 4.03], [3.84, 4.45, 9.04], [1.77, 3.79, 4.7], [5.12, 9.3, 10.52], [0.27, 10.37, 5.38], [7.98, 4.63, 9.29], [6.8, 8.62, 6.09], [2.75, 8.26, 3.11], [0.31, 1.59, 3.73], [8.55, 0.9, 5.06], [2.69, 2.75, 10.7], [10.78, 7.64, 6.4], [4.12, 8.69, 8.01], [0.92, 0.96, 9.45], [0.86, 4.07, 2.07], [10.81, 8.97, 10.27], [4.27, 7.33, 5.42], [9.73, 3.61, 4.28], [3.15, 10.52, 10.46], [10.61, 5.23, 6.6], [9.43, 0.27, 1.96], [7.01, 0.28, 7.86], [1.39, 1.3, 1.31], [9.47, 0.34, 9.1], [8.83, 9.1, 4.13], [3.45, 5.38, 3.48], [0.8, 7.17, 1.59], [3.76, 3.74, 6.2], [2.51, 6.26, 7.23], [8.51, 6.36, 5.23], [6.71, 7.16, 10.25], [0.7, 9.5, 2.14]], "O": [[0.85, 9.75, 7.93], [10.76, 4.82, 9.23], [1.71, 3.75, 7.57], [2.19, 1.69, 5.82], [4.77, 9.72, 4.36], [7.17, 10.31, 2.18], [9.08, 8.39, 1.53], [1.75, 6.25, 4.72], [7.78, 9.19, 8.94], [2.22, 8.63, 6.06], [8.51, 6.85, 7.95], [6.06, 2.66, 8.62], [7.4, 2.25, 2.09], [2.52, 0.07, 3.84], [4.16, 10.21, 1.87], [10.2, 2.69, 7.84], [3.24, 2.93, 2.48], [6.46, 7.71, 3.85], [9.02, 9.63, 6.72], [6.12, 5.6, 8.1], [9.72, 2.79, 10.42], [9.73, 5.31, 0.62], [7.69, 4.72, 3.12], [5.48, 4.18, 1.76], [6.68, 3.82, 6.48], [5.34, 1.62, 6.21], [4.45, 0.55, 8.47], [7.4, 0.66, 10.73], [10.09, 5.86, 3.17]], "Si": [[10.63, 8.5, 0.94], [0.73, 9.13, 6.49], [9.46, 4.39, 10.13], [8.62, 9.59, 2.51], [7.49, 9.55, 7.34], [0.08, 10.23, 9.27], [1.06, 6.36, 6.34], [10.28, 1.79, 9.23], [5.36, 3.17, 5.72], [2.13, 1.03, 10.58], [2.01, 2.89, 1.43], [7.33, 6.27, 9.01], [5.69, 1.29, 7.76], [9.36, 10.29, 5.28], [4.35, 4.01, 2.93], [3.25, 6.99, 4.11], [9.53, 1.96, 4.41], [7.87, 10.8, 9.33], [6.72, 4.07, 8.14], [7.82, 0.79, 1.45], [3.38, 7.78, 6.9], [4.14, 9.9, 9.11], [6.66, 3.55, 2.73], [0.5, 3.39, 3.63], [0.02, 5.64, 1.75], [0.29, 0.33, 2.13], [3.1, 4.65, 7.56], [3.56, 9.8, 3.29], [0.16, 4.1, 7.79], [9.46, 6.55, 6.68], [1.4, 0.66, 4.83], [8.93, 5.16, 4.04], [5.49, 8.42, 5.0], [7.8, 7.89, 4.79]]}}, "density": {"method": "The volume that VASP's r²SCAN+rVV10 gave after the learned potential's quench.", "known_error": "It was 4% from the measured density (root mean square) in 45 oxide glasses and dense films.", "g_per_cm3": 2.52}, "thermal_conductivity": {"method": "Calculated by the harmonic theory of Allen and Feldman, in r²SCAN+rVV10 without spin, by our plane-wave PAW DFT code. That relaxed the cell's atoms again at its volume, to 0.003 eV/Å, and found its force constants by perturbation theory, at 500 eV and Γ. They were interpolated to 4×4×4 wavevectors, with the long-ranged forces of the Born charges. A mode's diffusivity sums its couplings to the others by the heat flux, and we gave that sum's delta function a Gaussian's standard deviation of 1.7 meV, which is four spacings of the lower half of the modes. The modes have Bose–Einstein statistics, and the structure is frozen at every temperature. Anharmonicity, the long free paths of sound waves, any electrons' heat and a film's interfaces are left out.", "known_error": "It usually reads low, and it failed its check on films. For about 55 bulk oxide glasses at room temperature, it gave a median 0.8 of the measured value, and 0.65 to 1.1 for eight in ten. About a quarter of those were measured as diffusivities, which we multiplied by our own heat capacities. For 19 oxide and nitride films the median was 0.8 too, but that range was 0.5 to 1.6, and it predicted the changes between one laboratory's films no better than assuming none. In–Zn and In–Ga–Zn oxides read 0.45 to 0.75, and no oxide of Hf or Zr could be checked. Other temperatures are nearly unchecked, and the cold values can be much lower still, as Si₃N₄'s was at 100 K.", "at_300_k_w_per_m_k": 1.0, "along_x_y_and_z_at_300_k_w_per_m_k": [0.997, 1.07, 0.937], "by_temperature_w_per_m_k": {"100 K": 0.416, "150 K": 0.629, "200 K": 0.789, "250 K": 0.909, "300 K": 1.0, "400 K": 1.13, "500 K": 1.21, "600 K": 1.26}}, "dielectric_response": {"method": "Perturbation theory in r²SCAN+rVV10 by our DFT code, on a shifted 2×2×2 mesh, with the ions' part from the harmonic modes at Γ. One soft mode can dominate that part in a cell.", "known_error": "These weren't themselves checked against measurements. In 356 oxide cells both constants were a median 2% above those of a method in VASP, whose static constant erred by about 25% against measured oxides. That one was 1.6 to 1.8 times too high for five of nine films with much La or Zr, and only 0.4 to 0.6 of the four highest measured constants, those of Nb₂O₅, SrTa₂O₆, LaLuO₃ and a bismuth borate.", "electronic_dielectric_constant": 2.99, "static_dielectric_constant": 5.53, "mean_born_charges_e": {"B": 2.01, "N": -2.12, "O": -1.79, "Si": 3.16}}, "notes_on_the_results": {"caution": ["In this cell, as last relaxed in r²SCAN+rVV10 by our DFT code, boron has only two neighbours within 2 Å at 2 of 6 sites. The learned potential's fast quench often leaves such atoms, which a real glass needn't have. In r²SCAN+rVV10, cells with them typically have a harmonic mode at 1,800 to 2,100 cm⁻¹, which cells without them lack."]}, "run_times": ["r²SCAN+rVV10 relaxation, perturbation theory with a field and Allen–Feldman sums in our DFT code (101 atoms): 408 s on 16 vCPUs (AMD EPYC)."]}